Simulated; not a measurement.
{"formula": "NbCo2", "space_group": "Fd-3m", "property": "a calculation that gave no result", "of": "relaxed structure and ground state", "method": {"name": "OFR2", "program": "VASP 6.6.1", "in_general": "The crystal is relaxed with density functional theory in VASP, a plane-wave PAW code, using OFR2, a meta-GGA functional that takes the density's Laplacian in place of the orbitals' kinetic energy, with spin. DFT starts from a learned potential's guess (PET-MAD or PET-OMat) where that lies near the starting structure, and from the starting structure too where the guess goes far. A few collinear magnetic orders are tried wherever a moment survives, and the relaxation keeps the starting symmetry unless such an order lowers it. All this is at 0 K, for perfectly ordered crystals, without zero-point energy, spin–orbit coupling, a Hubbard U or long-range dispersion forces. VASP gives the energies, forces and stresses, and our own optimiser moves the atoms and the cell, with the stress corrected for the finite cutoff. In our tests 14 of 17 magnets with up to four atoms gave a result, for 4 to 38 core-hours each, and most larger ones hadn't after three hours on 16 CPUs. Its stress missed its energy's slope by enough to move the volumes of elemental H, Mn and Fe by 4 to 5%, and its forces on Zr were noisy by up to 0.08 eV/Å. Two elements that it doesn't take here converged in it to energies that seem too low by over 0.1 eV per atom, and a compound could do the same."}, "notes": ["Its times may leave out other runs that it had begun."], "structure": {"relaxed_in": null, "starting_structure": "a measured one from the Crystallography Open Database", "before_relaxation": {"space_group": "Fd-3m", "origin_choice": 2, "cell": {"a": 6.774}, "sites": [["Nb", "8a", 0.125, 0.125, 0.125], ["Co", "16d", 0.5, 0.5, 0.5]]}}, "notes_on_the_results": {"notes": ["The electrons did not reach self-consistency."]}, "run_times": {"this_calculation": ["VASP, OFR2 single point, with its SCF unconverged, 2 runs (6 atoms, 4×4×4 k-mesh, spin-polarised, light settings): 13 to 14 min each on 4 vCPUs (AMD EPYC).", "VASP, check of an input that wasn't run, unfinished: 2 s on 4 vCPUs (AMD EPYC).", "Together these used 1.8 vCPU-hours."]}}